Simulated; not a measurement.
{"formula": "Mn3SnC", "space_group": "Pm-3m", "property": "Mössbauer parameters", "of": {"nucleus": "119Sn"}, "method": {"name": "r²SCAN", "program": "dft", "known_error": "In our tests its isomer shifts missed 27 measured ones by 0.12 mm/s on average, and its splittings were typically a quarter off, and too large for tin(II)."}, "notes": ["The parameters are for atoms at rest. Velocities are for the γ ray of 23.87 keV. The splitting has the sign of eQVzz, for the excited level's tabulated quadrupole moment Q of −132 mb (Stone, IAEA, INDC(NDS)-0833, 2021).", "The hyperfine field rests on the calculated magnetic order, leaves out its orbital and dipolar parts, and isn't given as a value. At Sb in Pd₂MnSb it was 15% too large (Phys. Rev. C 13, OSTI 7362589).", "The isomer shift is against CaSnO₃ or SnO₂, from the density at the nucleus by a straight line that is fitted to the measured shifts of 27 sites. How well it ranks similar crystals hasn't been tested.", "Spin–orbit coupling is left out, which can move the gradients at and beside Sn. In our tests it moved some heavy elements' by next to nothing, and Bi's in Bi₂Se₃ by over half.", "The gradients are those of the magnetic state, whose order, uneven filling of the orbitals or slight distortion can give a site a gradient or an asymmetry that the structure's symmetry forbids.", "The remaining notes are on the crystal's structure and ground state.", "r²SCAN can give a metal moments that are too large, or that the real one lacks, and can choose the wrong order.", "r²SCAN's large moments on Mn made several metals' volumes over 5% too large in our tests."], "caution": "The crystal's structure or ground state is in some doubt; see the notes after the results.", "structure": {"cell": {"a": 4.091}, "sites": [["Mn", "3c", 0, 0.5, 0.5], ["Sn", "1a", 0, 0, 0], ["C", "1b", 0.5, 0.5, 0.5]], "relaxed_in": "r²SCAN", "starting_structure": "a calculated one from the Materials Project"}, "values": {"sites": {"Sn": {"isomer_shift_mm_per_s": 1.74, "quadrupole_splitting_mm_per_s": -0.4, "Vzz_1e21_V_per_m2": 4.84, "asymmetry": 0, "Vzz_axis": "along ⟨111⟩", "contact_hyperfine_field_T": null}}}, "ground_state": {"method": "r²SCAN", "program": "dft", "energy_above_hull_meV_per_atom": 0, "magnetic_order": "antiferromagnetic"}, "notes_on_the_results": {"notes": ["At Sn the calculation gives a contact hyperfine field of size 28.9 T.", "By Löwdin's projections, Sn's valence shell holds 1.54 s and 3.32 p electrons, of which the p orbital along the axis of Vzz holds 1.09 electrons, and the two across it 1.12 each on average. These counts move charge from anions to cations, so they compare only between sites with like neighbours, and to about 0.03 electron. In our tests an imbalance of under 0.2 electron followed the gradient poorly. In a few test crystals an s electron was worth about +3.6 mm/s of shift, and a p electron −0.4.", "The structure's symmetry would allow no gradient at Sn, but the magnetic order, or a distortion too slight to be shown, breaks that symmetry.", "The remaining notes are on the crystal's structure and ground state.", "In its magnetic order, a distortion strains the crystal by up to 2.9%, which is averaged out in the structure that is given."]}, "run_times": {"this_property": ["r²SCAN single point with electric field gradients, 2 runs (10 atoms, spin-polarised): 38 s (11×11×11 k-mesh) and 77 s (15×15×15 k-mesh) on 16 vCPUs (AMD EPYC).", "r²SCAN single point (10 atoms, 9×9×9 k-mesh, spin-polarised): 20 s on 16 vCPUs (AMD EPYC).", "Together these used 36 vCPU-minutes."]}}